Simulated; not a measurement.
{"formula": "LaCuOSe", "space_group": "P4/nmm", "property": "vacancy", "of": {"defect": "Se vacancy", "charge": 0}, "method": {"name": "r²SCAN supercell, relaxed in a fixed cell", "program": "dft", "known_error": "In 25 pure metals the vacancy's energy was 0.3 eV from the measured one on average and up to 1.1 eV off, and five vacancies other than O's in compounds with a gap were 0.2 to 1.1 eV too low; no alloy or metallic compound was checked, and of magnetic compounds only two oxides, whose O vacancies were 0.3 and 0.9 eV too high."}, "notes": ["It is in a supercell of 64 atoms that repeats every 11.5 Å.", "In the compound the chemical potential of Se is at most its element's, and wherever it is lower, the vacancy costs less by as much.", "Only the neutral defect was calculated, though in a crystal with a gap a charged one may cost less.", "The remaining notes are on the crystal's structure and ground state.", "r²SCAN puts Cu's and Ag's filled d levels too high, so such a compound's gap is typically 0.6 to 1.1 eV too narrow, and can close."], "structure": {"origin_choice": 2, "cell": {"a": 4.057, "c": 8.815}, "sites": [["La", "2c", 0.25, 0.25, 0.3596], ["Cu", "2a", 0.75, 0.25, 0], ["O", "2b", 0.75, 0.25, 0.5], ["Se", "2c", 0.25, 0.25, 0.8331]], "relaxed_in": "r²SCAN", "starting_structure": "a measured one from the Crystallography Open Database"}, "values": {"formation_energy_with_its_atom_put_in_its_element_eV": 2.85, "the_same_with_no_atom_moved_eV": 3.64, "element_as": "trigonal Se (space group P3_121)", "change_of_net_moment_muB": 0.0}, "ground_state": {"method": "r²SCAN", "program": "dft", "energy_above_hull_meV_per_atom": 0, "magnetic_order": "none"}, "notes_on_the_results": {"notes": ["Relaxing moves the nearest atoms: 4 Cu by 0.08 to 0.59 Å inwards. The distances that shorten by 0.4 Å or more, to under 3.6 Å, are 4 Cu–Cu from 2.87 to 2.42 Å and 1 Cu–Cu from 4.06 to 2.57 Å.", "The crystal's gap in r²SCAN is 1.84 eV, and the vacancy leaves no level deep in it, and no free electrons or holes. Its filled levels lie in the valence band or near it, so any electrons that it frees lie that low, which doesn't rule out a deep donor.", "A learned potential (PET-OMat) gave DFT its first guess. It also pushed the atoms around this vacancy to look for other minima, and the lowest that it reached in that way led DFT to the form that counts. Such a search can miss a still lower one. Also relaxed: the same site from its first guess, 0.08 eV higher (its largest move is Cu's 0.36 Å and its shortest new contact is Cu–Cu at 2.42 Å)."]}, "run_times": {"this_property": ["The learned potential PET-OMat, relaxations of a supercell with a vacancy (63 atoms, 1 defect position): 56 s on 16 vCPUs (AMD EPYC).", "r²SCAN relaxation in a fixed cell, 4 runs (2×2×2 k-mesh): from 23 s (63 atoms, 5 steps) to 30 s (63 atoms, 6 steps) on 16 vCPUs (AMD EPYC), summing to 1.8 min.", "r²SCAN single point, 8 runs (63 atoms): from 26 s to 37 s (both of those: 2×2×2 k-mesh, spin-polarised) on 16 vCPUs (AMD EPYC), summing to 4.0 min.", "r²SCAN single point, 2 runs: 7 s (8 atoms, 128 k-points) and 37 s (63 atoms, 2×2×2 k-mesh) on 4 vCPUs (AMD EPYC).", "r²SCAN single point (8 atoms, 64 k-points): 8 s on 4 vCPUs (AMD EPYC).", "Together these used 1.9 vCPU-hours.", "Its runs, timed or not, include those on the perfect crystal, but not any shared ones behind its element's energy."]}}